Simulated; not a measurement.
{"kind": "the pinning of a ferroelectric domain wall by a point defect", "material": "HfO₂", "phase": "the polar orthorhombic phase (Pca2₁), with its long axis a, its polar and spacer layers of oxygen stacked along b, and its polar axis c. Its non-polar parent is taken as the cubic fluorite", "condition": "on its own relaxed lattice", "wall": "180° wall on (010), with the tetragonal pattern kept and the polar layers in register", "domains": "B is A under the operation (−a,b,−c) about a cation's site of the cubic fluorite. The tetragonal pattern is the oxygen columns' alternating shift along a.", "route": "As the wall moves, each oxygen stays within its own tetrahedron of cations.", "defect": "Y in place of Hf paired with a vacancy of O, with a charge of +1", "site": "at (0, 0, 0) and (0.25, −0.25, 0.25) of the non-polar parent's cell. The oxygen's site has 3 cation neighbours in A and 3 in B", "method": "Plane-wave PAW DFT at 0 K, with no applied field and no zero-point energy, in our DFT code, whose builds are named with the runs below. The main method is r²SCAN+rVV10, on whose forces the structures were relaxed. The periodic cell has 216 sites and two walls, and is 45 Å long. Its vectors are held at the clean cell's, midway through a step. The defect repeats every 7.3 Å along the wall, one to 53 Å², and every energy is for that area. A uniform background balances its charge, with no correction. Its images make a charged sheet, whose field can attract a wall that is more polarisable than a domain. One wall was put at 4 places, 5.0 Å apart. At each, the defect began on its own site, wherever the switching had carried that, and its diffusion wasn't searched. Deep in a domain the defect lies 13.2 Å or more from either wall. Each time DFT relaxed it, the learned potential PET-MAD then relaxed 11 shaken copies, and DFT tried the lowest other forms that it found, and those from the wall's other places, if any. PET-MAD also relaxed up to 22 starts each time with one nearby oxygen moved by about 1 Å. DFT tried up to three low forms from those, and any like forms from the other places, short of a hop, which lowered none of the structures. Switching carries one part of the defect along, and a wall that leaves it behind wasn't calculated. A wall's stated distance leaves out any slide or lean of under a fifth of a step. At its lowest place, the host's moves and any empty site count from a clean cell whose wall lies only about there, which can shift them by 0.1 Å or more. A climbing elastic band joins each place to the next. It began on the clean wall's path, and on another too where PET-MAD found a lower one from other orders of the moving rows. The values in r²SCAN, PBEsol, LDA and HSE06 are single points on the main method's structures, stretched to each one's own lattice, which tend to agree better than separate relaxations would. At this wall the LDA can favour the form halfway through a step, where it usually has no point. So its barriers, which count from a band's ends, can lie far under its highest climbs, as they did by 21 to 69% in three alloys that are rich in Zr. Our DFT code's energies are on a shifted 2×2×1 k-mesh, at a cutoff of 540 eV (510 in HSE06). Its search for lower electronic states was on for each of those points, which were closed shells, without spin.", "numerical_checks": "For 55 cases in AlN, GaN and ZnO, a cell of 1.5 or 2 times the area, with longer columns, changed 54 bindings by 0.012 eV on average (7% of their mean size, and 0.15 eV at most, though some under 0.04 eV rose by half or more), and one by 0.22 eV, or 46% (GaN's N vacancy with a charge of +3, which took another form in the wider cell). But the barrier through the defect, less the clean wall's, fell in 46 of the 47 that have one, on average by about 100% of its mean size, and in nine enough to change its sign. For three defects in PbTiO₃, at 2.25 times the area, those two changes were 27% and 87%. For six at HfO₂'s Pbca wall, at twice the area, they were 7% and 104%, and for a charged vacancy the second changed sign. At another of HfO₂'s (010) walls three bindings fell by 8 to 38%, most for a charged vacancy that had held the wall partway through a step. So barriers, and such bindings, hold only for the cell that is named. Other walls of fluorites, and the niobates, hadn't been compared so. In 16 cases VASP's bindings on the same structures differed by 4% on average. Three times as many shaken copies changed none of 15 defects in AlN, HfO₂ and PbTiO₃ by over 1 meV, but shakes can miss a lower form altogether. Only fluorites can have had such starts, and the method says if they did. ", "series": ["The 180° wall on (010), with the tetragonal pattern kept and the polar layers in register, moving so that each oxygen stays within its own tetrahedron of cations, in HfO₂, on its own relaxed lattice, with a defect at (0, 0, 0) and (0.25, −0.25, 0.25) of the non-polar parent's cell, in a supercell of 216 sites, changing the defect", "The 180° wall on (010), with the tetragonal pattern kept and the polar layers in register, moving so that each oxygen stays within its own tetrahedron of cations, with Y in place of a cation paired with a vacancy of O, with a charge of +1, at (0, 0, 0) and (0.25, −0.25, 0.25) of the non-polar parent's cell, in a supercell of 216 sites, changing the crystal"], "lab_check": "No measured wall energy, barrier or binding energy was found for HfO₂ or ZrO₂, so these values are unchecked. Of the first twelve 180° walls calculated in Hf₀.₅Zr₀.₅O₂, the main method's lowest is the one that is locally Pbca, which is the one that has been imaged (PMC8814215). That is a weak test, since earlier calculations agree. A preprint's line scans find more La at two of HfO₂'s walls than in the domains (arXiv:2603.15041), and our mark, set beforehand, was that La paired with a vacancy binds by over 0.05 eV at more than half of the walls. It does so at four of the six that were calculated, one of them by only 0.07 eV, and the other two give no binding, since the vacancy hops. That too is weak, as it tests only a sign, and our rule for telling a hop was settled after those runs.", "doubts": ["Some of these results are doubtful; see the notes after them."], "frame": "The wall lies in the xy plane, with the domain A above it and B below, and a step moves it upwards, so that B grows. From the non-polar parent, A's cations are shifted against its anions towards +x, and B's towards −x, and at a 90° wall both towards +z as well. A row is a line of atoms along x.", "meanings": "The binding energy is how far the lowest of the wall's places lies below the defect deep in the domain that it prefers. It's about zero or negative for a defect that repels the wall. It's counted from the named site, and another may be far lower even in a domain. The highest climb is the largest rise from any place to a later one as the wall passes, where steps beyond those calculated are taken to have the clean barrier.", "binding_energy_eV": {"r²SCAN+rVV10": 0.5, "r²SCAN": 0.43, "PBEsol": 0.441, "LDA": 0.531, "HSE06": 0.441}, "energy_deep_in_B_less_that_deep_in_A_eV": {"r²SCAN+rVV10": 0.078, "r²SCAN": 0.054, "PBEsol": 0.07, "LDA": 0.098, "HSE06": 0.068}, "clean_wall's_barrier_eV": {"r²SCAN+rVV10": 0.264, "r²SCAN": 0.282, "PBEsol": 0.234, "LDA": 0.191, "HSE06": 0.254}, "highest_climb_to_pass_the_defect_upwards_and_downwards_eV": {"r²SCAN+rVV10": [0.906, 0.763], "r²SCAN": [0.821, 0.712], "PBEsol": [0.814, 0.675], "LDA": [0.908, 0.722], "HSE06": [0.812, 0.695]}, "agreement": "The methods agree on the sign of the defect's binding energy to the wall, and span 19% of the largest value. The methods agree on the sign of the highest climb to pass the defect, in the harder direction, less the clean wall's barrier, and span 25% of the largest value.", "as_the_wall_passes": {"states": ["defect deep in A", "wall 8.2 Å below the pair's middle", "top of band 1", "wall 1.3 Å below the pair's middle", "top of band 2", "wall 6.9 Å above the pair's middle", "defect deep in B"], "energies_eV": {"r²SCAN+rVV10": [0.0, 0.012, 0.178, -0.5, 0.406, 0.107, 0.078], "r²SCAN": [0.0, 0.011, 0.205, -0.43, 0.391, 0.086, 0.054], "PBEsol": [0.0, 0.011, 0.192, -0.441, 0.374, 0.1, 0.07], "LDA": [0.0, 0.011, 0.15, -0.531, 0.377, 0.127, 0.098], "HSE06": [0.0, 0.006, 0.171, -0.441, 0.371, 0.1, 0.068]}}, "in_r²SCAN+rVV10": {"clean_wall_energy_mJ_per_m2": 420, "single_domain": {"lattice_Å": {"a": 5.231, "b": 5.018, "c": 5.043}, "change_of_polarisation_as_the_wall_passes_by_Berry_phases_µC_per_cm2": 108.0}, "deep_in_A": {"Y in place of Hf": {"distances_to_the_nearest_counter_ions_Å": [2.11, 2.13, 2.22, 2.24, 2.28, 2.32, 3.01, 3.41], "Bader_charge": 2.22}, "a vacancy of O": {"distances_of_the_nearest_counter_ions_from_the_empty_site_Å": [2.29, 2.32, 2.35, 3.23]}, "from_the_first_part_to_the_second_Å": [0.75, 1.91, -1.01], "furthest_move_of_a_host_atom": "Hf, by 0.29 Å"}, "deep_in_B": {"Y in place of Hf": {"distances_to_the_nearest_counter_ions_Å": [2.16, 2.21, 2.24, 2.29, 2.31, 2.31, 2.31, 3.47], "Bader_charge": 2.24}, "a vacancy of O": {"distances_of_the_nearest_counter_ions_from_the_empty_site_Å": [2.33, 2.34, 2.37, 3.22]}, "from_the_first_part_to_the_second_Å": [1.81, 2.03, -1.71], "furthest_move_of_a_host_atom": "O, by 0.31 Å"}, "at_the_lowest_of_the_wall's_places": {"Y in place of Hf": {"distances_to_the_nearest_counter_ions_Å": [2.14, 2.22, 2.25, 2.26, 2.33, 2.4, 2.4, 3.56], "Bader_charge": 2.24}, "a vacancy of O": {"distances_of_the_nearest_counter_ions_from_the_empty_site_Å": [2.16, 2.19, 2.52, 2.6]}, "from_the_first_part_to_the_second_Å": [1.34, 1.74, -1.24], "furthest_move_of_a_host_atom": "O, by 0.75 Å"}}, "from_the_last_filled_level_to_the_first_empty_one_on_the_k-mesh_deep_in_A_deep_in_B_and_at_the_lowest_place_eV": {"about": "The charged sheet bends the bands across this cell, which can narrow these by 1 eV or more, and in a squat cell its images can widen them. So they're neither the crystal's gap nor a lone defect's level.", "r²SCAN+rVV10": [3.0, 3.08, 3.82], "HSE06": [4.05, 4.12, 4.87], "with_the_walls_and_no_defect": {"r²SCAN+rVV10": 4.94, "HSE06": 6.09}}, "structure_in_r²SCAN+rVV10": {"about": "The atoms within 3.9 Å of the first-named part of the defect at the lowest of the wall's places, in Å from it.", "atoms": ["Y 0.000 0.000 0.000", "O -1.354 -1.116 1.227", "O 1.369 1.289 1.184", "O 1.398 -1.156 -1.329", "O -1.208 1.208 -1.476", "O 1.275 -1.524 1.215", "O -1.192 -1.609 -1.315", "O -1.274 1.550 1.323", "Hf -2.386 -2.530 0.175", "Hf 2.468 -0.024 2.477", "Hf -2.501 -0.095 -2.458", "Hf -0.010 -2.424 2.545", "O 0.705 -0.597 3.437", "O 1.237 1.101 -3.173", "Hf 0.189 -2.515 -2.596", "Hf -2.587 -0.048 2.532", "Hf -2.501 2.628 0.017", "Hf 2.542 -2.603 0.017", "Hf 2.701 -0.091 -2.494", "O 3.402 1.071 -1.030", "Hf -0.087 2.818 2.489", "Hf 2.657 2.701 0.175", "Hf 0.012 2.724 -2.671"]}, "notes_on_the_results": {"doubts": ["At 2 of its places the flat wall was no minimum, and all or part of it moved with no barrier.", "At its lowest place the wall is partway through a step. Holding it there costs more for a larger area, so the binding depends on the defects' spacing."]}, "run_times": ["r²SCAN+rVV10 relaxation of the unit cell in our DFT code, with starts or steps proposed by the learned potential PET-MAD, and its Berry phases (12 atoms): 73 s on 8 vCPUs (AMD EPYC).", "r²SCAN+rVV10 relaxations and elastic bands of a clean wall in our DFT code, with starts or steps proposed by the learned potential PET-MAD (108 atoms): 2,751 s on 8 vCPUs (AMD EPYC).", "r²SCAN+rVV10 single points in our DFT code, with a search for lower electronic states (108 atoms): 905 s on 8 vCPUs (AMD EPYC).", "r²SCAN+rVV10 relaxations and elastic bands of the clean wall in the defect's cell, in our DFT code, with starts or steps proposed by the learned potential PET-MAD (216 atoms): 2,625 s on 32 vCPUs (AMD EPYC).", "r²SCAN+rVV10 relaxations of the defect with the wall at one place, in our DFT code, with starts or steps proposed by the learned potential PET-MAD, 6 runs (215 atoms): 387 to 917 s each on 16 vCPUs (AMD EPYC).", "r²SCAN+rVV10 relaxations in our DFT code, where the defect's forms at the wall's places differed, from each other's (215 atoms): 1,290 s on 16 vCPUs (AMD EPYC).", "a search by the learned potential PET-MAD for forms of the defect with one anion moved far, and r²SCAN+rVV10 relaxations in our DFT code of any low ones, 6 runs: 215 to 395 s each on 16 vCPUs (AMD EPYC, Intel Xeon).", "r²SCAN+rVV10 elastic bands of one step of the wall, in our DFT code, with starts or steps proposed by the learned potential PET-MAD, 2 runs (215 atoms): 2,691 to 3,308 s each on 16 vCPUs (AMD EPYC).", "r²SCAN+rVV10 single points in our DFT code, with a search for lower electronic states, 2 runs (215 to 216 atoms): 1,195 to 1,867 s each on 16 vCPUs (AMD EPYC).", "r²SCAN relaxation of the unit cell in our DFT code, with starts or steps proposed by the learned potential PET-MAD, and its Berry phases (12 atoms): 61 s on 8 vCPUs (AMD EPYC).", "r²SCAN single points in our DFT code, with a search for lower electronic states, 2 runs (215 to 216 atoms): 1,281 to 1,876 s each on 16 vCPUs (AMD EPYC).", "PBEsol relaxation of the unit cell in our DFT code, with starts or steps proposed by the learned potential PET-MAD, and its Berry phases (12 atoms): 63 s on 8 vCPUs (AMD EPYC).", "PBEsol single points in our DFT code, with a search for lower electronic states, 2 runs (215 to 216 atoms): 302 to 406 s each on 16 vCPUs (AMD EPYC).", "LDA relaxation of the unit cell in our DFT code, with starts or steps proposed by the learned potential PET-MAD, and its Berry phases (12 atoms): 55 s on 8 vCPUs (AMD EPYC).", "LDA single points in our DFT code, with a search for lower electronic states, 2 runs (215 to 216 atoms): 310 to 530 s each on 16 vCPUs (AMD EPYC).", "HSE06 relaxation of the unit cell in our DFT code, with starts or steps proposed by the learned potential PET-MAD (12 atoms): 63 s on 8 vCPUs (AMD EPYC).", "HSE06 single points in our DFT code, with a search for lower electronic states, 2 runs (215 to 216 atoms): 168 to 224 s each on one H200."]}